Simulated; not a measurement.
{"material": "amorphous C₅₄H₄₆ at 1.783 g/cm³", "family": "covalent amorphous films", "design": {"base": "C", "second": "H", "second_percent": 46, "third": null, "third_percent": 0, "fourth": null, "fourth_percent": 0, "packing": 76}, "nominal_atomic_percent": {"C": 54.0, "H": 46.0}, "method": "Learned potentials (NEPs) cooled 6 melts of about 148 atoms (starting temperature 4000 K) at 8.8 to 35 K/ps, at the design's density. Of several coolings of each, the amorphous one of lowest energy was annealed by the learned potential PET-MAD. The amorphous ones were 6 from NEP89. r²SCAN+rVV10 then relaxed each glass's atoms at 0 K. Springs hindered gas molecules from forming while it was hot, and where there is Si they also hinder any O from bonding to C or H. The density is an input. So fast a quench leaves far more dangling bonds than a real film has, and the composition may really crystallise or unmix. VASP then calculated the cells in r²SCAN+rVV10 at one k-point, without spin. A cell counts as relaxed if no force is over 0.15 eV/Å. A learned potential proposes how the ions follow a strain or a field, and directions in which it slides are pinned. That can leave one cell's modulus a fifth too high. The moduli are Voigt's averages, an upper bound. Neighbours are counted within 0.4 Å of the sum of their covalent radii but not across four-membered rings, and their means are over the atoms other than hydrogen. The mean bond length averages each kind of bond's median, and leaves out bonds to hydrogen. The formation energy is from the elements' crystals and molecules, whose runs had their own cutoff and k-meshes, with no correction. The electrons' responses are plain r²SCAN's. The spectrum is of independent electrons on a finer mesh, with the empty bands raised by HSE06's shift. The index is at 633 nm, from ε∞ in a finite field, with that spectrum's dispersion. A defect's absorption can pull a cell's index below √ε∞.", "check_against_measurements": {"summary": "Against measurements on deposited films, at their measured densities, this method's mean error, and its root-mean-square error in a change, were: Young's modulus 15% high and 31% (9 cases, and 4 with no value); index 31% high and 76% (10 cases, and 7 with no value); dielectric constant κ 4% low and 23% (13 cases, and 1 with no value). Over amorphous materials of all sorts, they were 1% high and 2% for 50 bond lengths, and 1% high and 13% for 53 coordination numbers. The index did no better than predicting no change. No formation energy or thermal conductivity was compared.", "properties": {"Young's modulus": {"bar": "missed, with an error in a change of 31%, against a bar of 22% and 143% for predicting no change", "least_change_taken_as_resolved": "37%"}, "dielectric constant κ": {"bar": "missed, with an error in a change of 23%, against a bar of 15% and 40% for predicting no change", "least_change_taken_as_resolved": "27%"}, "mean bond length": {"bar": "missed, with an error in a change of 2.7% among films, against a bar of 2% and 22% for predicting no change", "least_change_taken_as_resolved": "4%"}, "mean coordination number": {"bar": "missed, with an error in a change of 13% (15% among films), against a bar of 10% and 69% for predicting no change", "least_change_taken_as_resolved": "17%"}}, "failed": {"refractive index": "an error in a change of 76%, against a bar of 3.5% and 18% for predicting no change"}}, "caution": "Some of these results are doubtful; see the notes after them.", "density_g_per_cm3": {"mean": 1.783, "standard_error": 0.0, "cells": 6}, "youngs_modulus_gpa": {"mean": 103.773, "standard_error": 4.44, "cells": 6}, "mean_coordination": {"mean": 3.424, "standard_error": 0.016, "cells": 6}, "mean_bond_length_angstrom": {"mean": 1.471, "standard_error": 0.007, "cells": 6}, "formation_energy_ev_per_atom": {"mean": 0.085, "standard_error": 0.006, "cells": 6}, "pressure_gpa": {"mean": 8.168, "standard_error": 0.668, "cells": 6}, "reuss_lower_bound_on_youngs_modulus_gpa": 80.796, "neighbours": {"C": {"C": {"number": 2.572, "median_distance_angstrom": 1.471}, "H": {"number": 0.852, "median_distance_angstrom": 1.088}}, "H": {"C": {"number": 1.0, "median_distance_angstrom": 1.088}}}, "notes_on_the_results": {"remarks": ["Cell 1 gave no response to a field. Its ε∞ was very uneven or far too large, as a level in the gap can make it, and is left out.", "Cell 2 gave no response to a field. The electrons didn't reach self-consistency.", "Cell 4 gave no response to a field. Its gap in r²SCAN is under 0.25 eV, which is too narrow for a finite field.", "The cells together hold free molecules, which a real film might lose: 1 C2H6.", "HSE06's highest filled and lowest empty levels at Γ, which may be a defect's, lie 1.66, 1.42, 1.49, 0.17 eV apart in the cells. It puts the six levels on each side of the gap 0.71 eV further apart, on average, than r²SCAN does."]}, "run_times": ["melt and quenches on learned NEPs in LAMMPS, and an anneal on PET-MAD-S 1.6, 6 runs (147 to 148 atoms): 8,649 to 10,499 s each on 4 vCPUs (AMD EPYC).", "r²SCAN+rVV10 relaxation in VASP, 6 runs (147 to 148 atoms): 287 to 959 s each on 16 vCPUs (AMD EPYC, Intel Xeon).", "r²SCAN response to a field in VASP, 2 runs (148 atoms): 907 to 1,031 s each on 16 vCPUs (AMD EPYC).", "r²SCAN+rVV10 force constants in VASP, 2 runs (148 atoms): 446 to 688 s each on 16 vCPUs (AMD EPYC, Intel Xeon).", "r²SCAN+rVV10 elastic constants in VASP, 6 runs (147 to 148 atoms): 874 to 1,188 s each on 16 vCPUs (AMD EPYC, Intel Xeon).", "HSE06 levels in VASP, 4 runs (147 to 148 atoms): 65 to 433 s each on 16 vCPUs (AMD EPYC).", "r²SCAN optical spectrum in VASP, 4 runs (147 to 148 atoms): 304 to 501 s each on 16 vCPUs (AMD EPYC).", "r²SCAN response to a field in VASP, with no result, 2 runs: 53 to 3,083 s each on 16 vCPUs (AMD EPYC, Intel Xeon)."]}